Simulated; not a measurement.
{"film": "amorphous In–Ga–Zn oxide (In:Ga:Zn = 2:1:2)", "defect": "two H in an oxygen vacancy", "method": "Plane-wave PAW DFT in VASP 6.6.1, with the potentials In_d, Ga_d_GW, Zn, O and H, at 450 eV, in a periodic amorphous cell of about 72 metal atoms, made self-consistent at the one k-point (¼, ¼, ¼). Each run begins with a rough one in PBEsol, which in a charged cell gives a BRMIX warning, as it starts from neutral atoms. Every run is a single point at a structure that r²SCAN relaxed in our DFT code, in a cell that a learned potential had quenched. A defect's structure is a minimum from a search about one site. It needn't be the lowest there, nor its charge the stable one. The cell has one defect for about 100 O, and a uniform background cancels any charge. Its O are matched to the perfect film's by the least movement, which also names any vacant site, and a distance from the defect is from the nearest of that site and its H. r²SCAN and LAK are meta-GGAs, and HSE06 is a screened hybrid. A shift is a core electron's binding energy, as XPS sees it, less its element's mean in the perfect cell. An initial-state shift has no hole, and is that of the depth of r²SCAN's 1s level, for the metals too. A shift with the hole comes from the cost in total energy of taking an electron from one atom's O 1s, In 3d, Ga 2p or Zn 2p shell and out of the cell, while the valence electrons relax, without spin, and the atoms and the other core electrons are held. That cost less the 1s level's depth is set against its mean over eight O, or two atoms of that metal, drawn at random from the perfect cell, and the difference is added to the initial-state shift. A defect's cell is aligned with the perfect one on the levels of the half of the atoms that lie furthest from the defect. The atoms described are any hydroxyl's O, the nearest metal to any H on metal and, where electrons are trapped, the nearby metal or pair of metals whose spheres gain most s electrons in r²SCAN. Beside an H, those must also match the metals that hold the electrons in our DFT code. If that leaves no O or no metal, the most changed one is added, which is that within 4 Å whose 1s level the defect moves most, up or down. In, Ga and Zn count as bonded to O within 2.65, 2.35 and 2.5 Å, and to H within 2.45, 2.2 and 2.25, and H to O within 1.3.", "film's_making": "The film is modelled by 7 cubic, periodic and stoichiometric cells of 161 atoms, with no surface and no hydrogen of their own. A learned potential cooled each from a melt, at 10 K/ps from 1,900 to 700 K, at no pressure. 1 more of this film's cells was dropped for beginning to crystallise. r²SCAN relaxed the cells to zero pressure, though a cube keeps a shear stress of about 1 GPa, and aged them: it put a vacancy (neutral, and +2) or a proton at each O, or a hydride beside each metal atom, relaxed, undid that and relaxed again, and kept any form that was over 0.04 eV lower with no O–O or metal–metal bond. A wider search can still find lower ones. A sputtered or ALD film isn't made so, and its structure may differ.", "known_errors": "An initial-state shift can have the wrong sign beside a defect: in our first 450 or so defects, r²SCAN's hole added 0.4 to 1.0 eV at a hydroxyl, and took 0.3 to 1.0 eV from a metal with trapped electrons, 0.2 ± 0.1 from a hydride's metal and 0.1 ± 0.2 from an O beside a vacancy. Beside a charged defect that was alone, with no free carriers, the shifts would be roughly 0.2 eV higher for each positive charge and lower for each negative one, which can be 100% of them, and that isn't added. The few drawn atoms leave the zero of the shifts with a hole unsure by about 0.04 eV, or 8% of a shift of 0.5 eV. In five defects' cells, a cutoff of 600 eV or four k-points moved r²SCAN's shifts by at most 0.01 eV, or 2% of their mean size. Between gases, such shifts were within about 5% of those of PySCF with all electrons, though each metal had only two or three gases. No larger cell was tried, and no second code has repeated a film.", "lab_check": "Against hydroxyls' measured O 1s shifts in eight crystalline hydroxides and oxyhydroxides, r²SCAN's were 14% (0.16 eV) off on average, mostly too small, which passes our bar of 25%. LAK's and HSE06's were 12% off. In amorphous InGaZnO₄, ZnGa₂O₄ and ZnAl₂O₄, seven separations of O 1s from a metal's line, less the same in that metal's own oxide, were 92% (0.23 eV) off in r²SCAN, which misses that bar, though the sources themselves scatter by 0.1 to 0.3 eV. The shifts of metal–metal bonds in GaSe and InSe had the right sign and were 33% too small, but are too few for a test. No shift at a vacancy or a hydride was checked.", "series": "XPS shifts: pairs of H in oxygen vacancies in amorphous In–Ga–Zn oxide (In:Ga:Zn = 2:1:2)", "cell": {"name": "cell 1, site 81", "atoms_with_no_defect": "In28 Ga14 Zn28 O91", "side_Å": 12.74, "film's_density_g/cm³": 6.03}, "charge": "+2", "hydrogen_is": "one H on metal and a hydroxyl", "metals_about_the_vacant_site_in_the_perfect_film": "InGaZn2", "atoms_within_4_Å_of_the_defect_or_described_below,_by_their_numbers_in_this_cell,_xyz_in_Å": "the vacant site: -0.16 -0.11 0.27; H 160: 0.00 0.00 0.00; H 161: 0.27 -2.71 1.88; O 126: 0.12 -2.57 2.84; Zn 48: 0.74 1.34 -0.75; Zn 69: 0.34 -1.40 -0.95; O 152: 1.06 -2.79 0.24; Ga 28: -2.22 0.23 0.86; O 87: -1.33 -0.22 2.56; In 15: 0.77 -0.38 2.96; Zn 60: -1.85 -1.96 3.32; O 148: -2.41 0.86 -0.88; Ga 35: 2.73 -2.20 0.76; In 7: 0.91 -4.68 3.81; O 147: 1.65 -0.72 -2.27; O 103: 1.21 1.60 2.22; O 96: -1.33 -2.01 -1.69; O 125: 2.41 -0.63 1.71; O 113: -0.41 1.79 -2.38; O 107: 2.59 1.62 -0.32; Zn 67: -1.66 0.18 -2.61; O 88: -0.06 3.12 -0.17; In 3: 1.00 -4.82 -0.41; O 156: -2.29 1.97 1.55; O 70: -0.87 -5.50 3.14; O 138: -1.24 -4.79 -0.15; O 111: -3.15 -1.38 0.85; Zn 43: -1.69 2.80 -1.21; O 77: 2.29 -5.49 2.52; In 22: -2.57 -3.12 -0.19; In 1: -0.45 3.10 1.85; O 97: 1.62 -3.26 5.19; Ga 33: 3.05 1.32 1.51; Zn 61: -1.02 -6.22 1.34; O 89: 4.04 -3.05 1.80; O 144: -1.57 -1.77 5.25", "atoms": [{"line": "O 1s of atom 126", "is": "a hydroxyl's O", "neighbours_(and_how_many_O_each_metal_has)": "Zn at 2.11 Å (4 O), In at 2.28 Å (5 O), In at 2.46 Å (5 O); H at 0.985 Å", "from_the_defect_Å": 0.99, "in_the_perfect_film": "Zn at 2.05 Å (4 O), In at 2.16 Å (5 O), In at 2.32 Å (5 O), In at 2.32 Å (5 O)", "moved_from_there_Å": 0.58, "initial-state_shift_in_r²SCAN_eV": 0.81, "of_which_the_change_from_the_perfect_film_eV": 0.96, "shift_with_the_hole_eV": {"r²SCAN": 1.19, "LAK": 1.35, "HSE06": 1.22}}, {"line": "Zn 2p of atom 48", "is": "the nearest metal to an H on metal", "neighbours": "O at 1.91, 2.04 and 2.04 Å; H at 1.71 Å; nearest metal Zn at 2.78 Å", "from_the_defect_Å": 1.71, "in_the_perfect_film": "O at 1.92, 1.98, 2.04 and 2.05 Å; nearest metal Zn at 2.88 Å", "moved_from_there_Å": 0.05, "initial-state_shift_in_r²SCAN_eV": 0.79, "of_which_the_change_from_the_perfect_film_eV": 0.6, "shift_with_the_hole_eV": {"r²SCAN": 0.5, "LAK": 0.5, "HSE06": 0.49}}], "other_atoms_within_4_Å": {"columns": "the atom (and its neighbours), its distance from the defect in Å, its initial-state shift in r²SCAN, and the change in that from the perfect film, in eV", "rows": ["Zn 69 (3 O and 1 H, was 4 O) 1.73 0.83 0.80", "O 152 (InGaZn) 1.82 0.65 0.24", "Ga 28 (4 O, was 5 O) 2.18 0.49 0.75", "O 87 (In2GaZn) 2.58 0.52 0.56", "In 15 (5 O) 2.62 0.74 0.53", "Zn 60 (4 O) 2.67 0.16 0.31", "O 148 (GaZn3) 2.71 -0.19 0.25", "Ga 35 (4 O) 2.76 0.17 0.05", "In 7 (5 O) 2.83 0.06 0.00", "O 147 (Ga2Zn) 2.90 0.51 0.10", "O 103 (In2Ga2) 2.94 0.14 0.05", "O 96 (In2Zn2, was In2Zn) 2.94 0.29 0.29", "O 125 (InGa2, was In2Ga2) 2.99 -0.05 0.04", "O 113 (GaZn3) 3.00 0.38 0.14", "O 107 (Ga2Zn) 3.07 0.23 0.00", "Zn 67 (5 O, was 4 O) 3.10 0.01 0.07", "O 88 (InZn3) 3.13 0.30 0.14", "In 3 (5 O) 3.20 0.02 0.04", "O 156 (In3Ga) 3.25 0.15 0.29", "O 70 (InZn2) 3.26 0.03 0.16", "O 138 (In2Zn2) 3.27 0.66 0.07", "O 111 (InGaZn) 3.30 0.23 0.31", "Zn 43 (4 O) 3.49 0.38 0.08", "O 77 (In3) 3.49 -0.32 -0.01", "In 22 (5 O) 3.54 0.34 0.14", "In 1 (6 O) 3.59 0.07 0.10", "O 97 (In2Zn, was In2Zn2) 3.62 -0.19 0.16", "Ga 33 (5 O) 3.65 0.19 -0.07", "Zn 61 (4 O) 3.78 0.14 0.05", "O 89 (In2GaZn) 3.78 0.38 0.00", "O 144 (In2Zn) 3.95 -0.56 0.26"]}, "initial-state_shifts_in_r²SCAN_of_the_cell's_89_O_other_than_a_hydroxyl's": {"mean_change_from_the_perfect_film_of_the_18_within_4_Å_eV": 0.17, "greatest_eV": {"here": 1.11, "at_the_same_sites_in_the_perfect_film": 1.14}, "number_over_+0.8_eV": {"here": 4, "at_the_same_sites_in_the_perfect_film": 1}}, "rough_addition_to_the_shifts_beside_the_defect_if_it_were_alone,_with_no_background_or_free_carriers,_as_a_point_charge_in_the_film's_calculated_static_permittivity_eV": 0.4, "mean_seconds_for_one_hole_on_16_vCPUs,_with_the_last_two_starting_from_r²SCAN's_orbitals": {"the start in PBEsol": 146, "r²SCAN": 271, "LAK": 355, "HSE06": 2134}, "run_times": ["r²SCAN ground state, with core levels and field gradients, in VASP, 2 runs (161 to 162 atoms): 555 to 556 s each on 16 vCPUs (Intel Xeon).", "single points with a core hole in r²SCAN, then LAK, then HSE06, in VASP, 2 runs (162 atoms): 2,619 to 3,198 s each on 16 vCPUs (AMD EPYC).", "LAK ground state, with core levels and field gradients, in VASP (162 atoms): 867 s on 16 vCPUs (AMD EPYC).", "HSE06 ground state, with core levels and field gradients, in VASP (162 atoms): 3,466 s on 16 vCPUs (AMD EPYC)."]}